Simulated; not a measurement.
{"formula": "Ba2LaHfO6", "space_group": "C2/m", "property": "magnetic ground state among collinear orders", "method": {"name": "r²SCAN", "program": "dft", "known_error": "On oxides and halides that come out as metals without a U in our tests, it told rightly whether a magnet has a net moment or is an antiferromagnet in 25 of 44, and gave moments to 32 of 38 that have no magnetic order. Its competing phases and elements may have used any of our builds. Put on one zero, their energies agreed within 0.13 meV per atom in nine of ten, but about one magnetic run in fifty ended in another state."}, "notes": ["The moments are spins alone, and a site's is that within a sphere whose radius is about 0.4 of its atom's shortest bond.", "A label such as O1 counts that element's sites, in the structure's order.", "The values with spin–orbit coupling rest on a further run, with no atom moved and the spins started along c. All the others leave it out.", "r²SCAN can give a metal moments that are too large, or that the real one lacks, and can choose the wrong order."], "caution": "Some of these results are doubtful; see the notes after them.", "structure": {"cell": {"a": 10.648, "b": 6.147, "c": 6.223, "beta": 124.98}, "sites": [["Ba", "4i", 0.2476, 0, 0.7383], ["La", "2a", 0, 0, 0], ["Hf", "2d", 0, 0.5, 0.5], ["O", "4i", 0.2681, 0, 0.1888], ["O", "8j", 0.0453, 0.2629, 0.3139]], "relaxed_in": "r²SCAN", "starting_structure": "a calculated one from the Alexandria database"}, "values": {"magnetic_order": "ferromagnetic", "kind_of_order_is_decided_in_this_method": false, "net_moment_μB_per_formula_unit": 1.0, "magnetisation_T": 0.07, "site_moments_μB": {"La": 0.03, "O1": 0.18, "O2": 0.15}, "spin_polarisation_at_fermi_level_percent": -100, "whole_band_gap_of_the_insulating_spin_eV": 5.15, "with_spin_orbit": {"sizes_of_spin_moments_μB": {"O": 0.16}, "net_spin_moment_μB_per_formula_unit": 0.97}, "without_it_on_the_same_k_points": {"sizes_of_spin_moments_μB": {"O": 0.16}, "net_spin_moment_μB_per_formula_unit": 1.0}, "list_of_orders": [{"order": "parallel spins", "energy_meV_per_magnetic_atom": 0}, {"order": "parallel spins (0.2 μB on only half of the O)", "energy_meV_per_magnetic_atom": 3.5}, {"order": "no moments", "energy_meV_per_magnetic_atom": 9.5}]}, "ground_state": {"method": "r²SCAN", "program": "dft", "energy_above_hull_meV_per_atom": 127}, "notes_on_the_results": {"notes": ["By their coarse meshes of k-points, the list's energies can be several meV off.", "The polarisation is averaged over about 0.1 eV, and is negative since it favours the minority spin.", "The magnetic order is undecided, since the lowest states are too close to rank with confidence. One of them has a net moment of 0.5 μB per formula unit, and the values are for another.", "No state is clearly lower than this one, of those found from 27 collinear starts. The list's distances and energies, per O, are from rougher runs with fewer k-points, on the structure relaxed from parallel spins. With the full k-points, and relaxed only where that promised a gain, the best other state lies 9.5 meV per O higher. One rougher run, whose opposed spins are slight within the atomic spheres, ended 3.6 meV per O above parallel spins, and isn't counted among the other states. So parallel spins may lead by less or not at all.", "It is a half-metal, with its gap in the majority spin. The crystal's carriers and moments are those of holes in its anions' p bands. A functional without exact exchange spreads such holes too far, and so can a hybrid on the same symmetric structure. A real crystal would probably trap them, on single anions or in bonds between two, and not be a magnetic metal."]}}